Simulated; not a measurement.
{"formula": "ZnAl2O4", "space_group": "Fd-3m", "property": "Seebeck coefficient against doping and temperature", "of": {"carriers": "electrons"}, "method": {"name": "Boltzmann equation at a constant relaxation time, on HSE06's bands with spin–orbit coupling, as our own script fitted them to its levels and r²SCAN's", "program": "The DFT code and BoltzTraP2 26.3.1", "known_error": "In our only tests with gaps over 1 eV in r²SCAN, on three oxides and TiCoSb, whose gaps reach 2.2 eV, it fell short of all 14 measured coefficients, typically by a third."}, "notes": ["BoltzTraP2 interpolated the bands from 85 k-points that symmetry leaves distinct, and misses further points near the edges by about 1 meV.", "Each mass is that of one parabolic band with as many electrons and the same conductivity or Seebeck coefficient.", "While one sign of carrier conducts, the coefficient depends on how the relaxation time changes with energy, and not on its length. The second set of values has scattering in proportion to the density of states, which in doped crystals missed measurements by more, nearly always falling short, and sometimes had the wrong sign.", "The highest power factor is sought among the dopings of 10¹⁷ to 10²¹ per cm³ that give the coefficient the carriers' own sign, and leave the Fermi level within 0.5 eV of the gap.", "Doping only moves the Fermi level in the static crystal's bands, which is crude at 10²¹ per cm³. Phonon drag and polarons are left out, and whether the crystal can be so doped or so heated isn't calculated.", "The remaining notes are on the crystal's structure and ground state.", "The gap in r²SCAN is typically 20 to 30% too narrow, by our tests."], "caution": "Some of these results are doubtful; see the notes after them.", "structure": {"origin_choice": 2, "cell": {"a": 8.079}, "sites": [["Zn", "8a", 0.125, 0.125, 0.125], ["Al", "16d", 0.5, 0.5, 0.5], ["O", "32e", 0.2641, 0.2641, 0.2641]], "relaxed_in": "r²SCAN", "starting_structure": "a measured one from the Crystallography Open Database"}, "values": {"net_doping_per_cm3": [1e+18, 1e+19, 1e+20, 1e+21], "seebeck_coefficient_microvolt_per_K": {"300 K": [-367, -180, -52, null], "600 K": [-456, -262, -99, null], "900 K": [-510, -314, -137, null]}, "seebeck_coefficient_with_scattering_by_density_of_states_microvolt_per_K": {"300 K": [-318, -139, -32, null], "600 K": [-408, -216, -66, null], "900 K": [-460, -265, -96, null]}, "conductivity_over_relaxation_time_1e18_per_ohm_m_s": {"300 K": [0.074, 0.74, 7.0, null], "600 K": [0.073, 0.72, 6.9, null], "900 K": [0.071, 0.7, 6.8, null]}, "fermi_level_above_the_conduction_band_bottom_eV": {"300 K": [-0.04, 0.03, 0.2, null], "600 K": [-0.14, -0.02, 0.19, null], "900 K": [-0.27, -0.08, 0.17, null]}, "conductivity_mass_in_electron_masses": {"300 K": [0.38, 0.38, 0.4, null], "600 K": [0.39, 0.39, 0.41, null], "900 K": [0.4, 0.4, 0.42, null]}, "seebeck_mass_in_electron_masses": {"300 K": [0.37, 0.37, 0.38, null], "600 K": [0.38, 0.38, 0.38, null], "900 K": [0.38, 0.38, 0.38, null]}, "highest_power_factor_over_relaxation_time_1e10_W_per_m_K2_s": {"300 K": 2.5, "600 K": 7.0, "900 K": 13}, "doping_at_that_power_factor_per_cm3": {"300 K": 2e+19, "600 K": 5e+19, "900 K": 1e+20}, "seebeck_coefficient_at_that_power_factor_microvolt_per_K": {"300 K": -129, "600 K": -136, "900 K": -134}, "gap_of_these_bands_eV": 5.98}, "ground_state": {"method": "r²SCAN", "program": "dft", "energy_above_hull_meV_per_atom": 0, "magnetic_order": "none"}, "notes_on_the_results": {"notes": ["The bands are r²SCAN's, corrected by a fit to HSE06's own levels at 52 k-points. Near the edges the fit misses a point that is left out of it by about 3 meV, on average.", "The bands have a gap of 5.98 eV, against a gap of 4.77 eV in r²SCAN with spin–orbit coupling.", "Within 0.3 eV of their bottom, the conduction bands have minima at Γ (one valley).", "A null Seebeck coefficient at one doping is where the Fermi level would lie over 0.5 eV beyond the gap, which wasn't calculated."]}, "run_times": {"this_property": ["r²SCAN+SOC single point with band energies, 3 runs (14 atoms, 4×4×4 k-mesh): from 11 s (bands at 20 k-points) to 21 s (bands at 60 k-points) on 16 vCPUs (AMD EPYC), summing to 49 s.", "r²SCAN+SOC single point with band energies, 2 runs (14 atoms, 4×4×4 k-mesh, bands at 4 k-points): 19 to 26 s each on 4 vCPUs.", "Gaussian-process model of a hybrid's correction to the bands, 3 runs: 1 to 2 s each on 4 vCPUs (Intel Xeon), summing to 5 s.", "HSE06+SOC single point with band energies, 2 runs (14 atoms, 3×3×3 k-mesh, light settings): 4.9 min (bands at 20 k-points) and 6.7 min (bands at 28 k-points) on 16 vCPUs.", "BoltzTraP2, band interpolation and Boltzmann transport (14 atoms, 10 bands, 85 irreducible k-points): 6 s on 4 vCPUs (Intel Xeon).", "BoltzTraP2, band interpolation and search for valleys (14 atoms, 10 bands, 85 irreducible k-points): 3 s on 4 vCPUs (Intel Xeon).", "Together these used 3.4 vCPU-hours."]}}